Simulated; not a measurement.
{"formula": "KBi4F13", "space_group": "I-4", "property": "point defect", "of": {"defect": "Mg on Bi's site"}, "method": {"name": "r²SCAN supercell at one k-point, searched from several starting structures in PBEsol, corrected for its size, and set against HSE06's band edges", "program": "VASP 6.6.1, with our DFT code for the band edges and the permittivity, and pydefect 0.10.1 for the correction", "known_error": "Twenty-four acceptors' levels were 0.26 eV from measured ones on average, and mostly too deep, and localised holes were up to 0.8 eV too deep; formation energies were 0.5 eV off for Schottky and Frenkel pairs, nearly all in halides, and a like calculation of neutral oxygen vacancies was 0.8 eV off."}, "notes": ["Charges from +1 to −1 were calculated, in a supercell of 72 atoms whose images lie 11.1 Å apart. There, at one mean-value k-point, away from Γ, VASP relaxed nine defect structures with PBEsol, and then, with r²SCAN, the best at each charge that the defect held. A relaxation stops, often at its first step in the second functional, once it is predicted to gain under 4 meV more in the first or 8 meV in the second, and that gain is counted. One that runs out of steps may have up to 50 meV left. The size correction (after Kumagai and Oba) uses a static permittivity of 19 to 31 by axis.", "Only the nearest neighbours are listed, so longer bonds may be left out. In such a compound of Bi, HSE06's gap may be too wide as well as too narrow, and the levels' depths err with it. The edges' error also passes into the formation energies of charged states, and of those with a shallow or localised carrier.", "The remaining notes are on the crystal's structure and ground state.", "Without spin–orbit coupling, the gap in r²SCAN of a compound of Pb, Bi or Po can be far wider than the real one, as it is in PbTe and Bi₂Te₃.", "With spin–orbit coupling a gap in r²SCAN is usually too narrow, so it needn't be nearer the real one than the gap without."], "caution": "Some of these results are doubtful; see the notes after them.", "values": {"host_band_gap_eV": 6.61, "stable_charges": [0, -1], "further_charges_may_be_stable": true, "transition_levels": [{"charges": "0/-1", "above_valence_band_eV": 1.57, "below_conduction_band_eV": 5.03, "kind": "hole localised at the defect"}], "formation_energy_with_fermi_level_at_valence_band_top_eV": {"0": 1.34, "-1": 2.91}, "formation_energy_with_fermi_level_in_mid_gap_eV": -0.39, "growth_for_these_energies": {"favours_the_defect": "most", "chemical_potentials_from_elements_at_0_K_eV": {"Mg": -9.33, "Bi": -7.2}, "in_equilibrium_with": ["F₂ gas at 1000 K and 1 bar", "solid MgF₂ from the Materials Project", "solid K₂BiF₇ (structure by analogy)"]}, "unpaired_electrons": {"0": 1, "-1": 0}, "capture_of_a_carrier": {"charge_before": 0, "captures": "electron", "zero_phonon_line_eV": 5.03, "relaxation_energy_eV": 2.82, "mean_phonon_energy_meV": 43, "huang_rhys_factor": 65.5, "classical_barrier_to_nonradiative_capture_eV": 0.44, "emission_peak_if_radiative_eV": 2.22, "emission_width_at_300_K_eV": 0.99}}, "structure": {"cell": {"a": 9.131, "c": 6.227}, "sites": [["K", "2a", 0, 0, 0], ["Bi", "8g", 0.0552, 0.2998, 0.5072], ["F", "2c", 0, 0.5, 0.25], ["F", "8g", 0.0636, 0.3579, 0.893], ["F", "8g", 0.0879, 0.8561, 0.6723], ["F", "8g", 0.118, 0.7664, 0.2759]], "relaxed_in": "r²SCAN", "starting_structure": "a guess, made by putting other elements into another crystal's structure, and relaxing or resizing it with learned potentials"}, "ground_state": {"method": "r²SCAN", "program": "our DFT code", "energy_above_hull_meV_per_atom": 0, "magnetic_order": "none"}, "notes_on_the_results": {"notes": ["Aligned by the mean electrostatic potential, HSE06's valence-band top lies 0.66 eV below r²SCAN's, and its conduction-band bottom 0.25 eV above r²SCAN's, whose gap is 5.69 eV with the supercell's settings. These values leave out spin–orbit coupling, which narrows the ground state's gap by 0.80 eV. Unless it is said below, a deep level stays put while those edges move, so its depth changes by that edge's shift.", "At the level (0/−1) the hole is localised on a pair of F that were 2.62 Å apart. Its energy is taken from the orbital that it empties, in the distorted cell with that orbital filled, since r²SCAN would spread it out, and moves with the valence-band top from r²SCAN to HSE06. It isn't known whether the defect can turn positive, since no starting structure put a second hole into the first one's distortion.", "At a charge of −1, it has 7 F at 1.95 to 2.79 Å, where Bi had 7 F at 2.19 to 2.61 Å, and lies 0.5 Å off the site. At a charge of 0 the defect has the localised hole. It is shared by two F, which close from 2.62 to 2.02 Å and hold 65% and 31% of its orbital.", "At a charge of 0 the defect can capture an electron from the conduction-band bottom, which frees 5.03 eV. The atoms then move, by 9.7 amu^½ Å in mass-weighted distance, and give 2.82 eV to phonons, so the emission peaks at 2.22 eV. Of that relaxation, 0.62 eV is the correction for the cell's size, mostly for the ions' polarisation beyond it. The motion and its forces are only those within the cell. By the forces that set off that motion, the phonons' mean energy is 43 meV, and so the Huang–Rhys factor is 66. That makes the band 0.82 eV wide at half its height in the cold, and 0.99 eV at 300 K. The two states' parabolas cross 0.44 eV up, which is the classical barrier to capture without light. Any error in HSE06's gap passes into these energies. Stiff modes rule the phonons' mean energy, so the Huang–Rhys factor is a lower bound. The electron is taken from its band's edge, though by this method it first traps itself in this crystal, by 1.45 eV, which would lower the zero-phonon line by as much. In our tests in GaN, this method's emission peaks were 0.15 to 0.9 eV too low.", "At a charge of +1, r²SCAN's own state would be stable. It is left out, since this method can't put a further hole's energy on the same footing as the trapped first one's, so the defect may well turn positive.", "These further numbers aren't settled. A state at a charge of +1 isn't counted, since this method can't put a further, loosely held hole on the same footing as the trapped first one. If it is counted, then by r²SCAN's own states, at +1, 0 and −1, without the trapped one, (+1/−1) lies 1.09 eV above the valence-band top.", "By this method a hole also traps itself in the perfect crystal, by 1.06 eV, so no more than the rest of its depth binds it to the defect.", "F₂ is taken as no richer than at 1000 K and 1 bar, and all else is at 0 K. With the Fermi level less than 3.70 eV below the conduction-band bottom its energy is below zero, so it would form until it had pushed the Fermi level back."]}, "run_times": {"this_property": ["Our DFT code, HSE06 single point with band energies (18 atoms, 3×3×3 k-mesh, bands at 3 k-points): 64 s on 16 vCPUs (Intel Xeon).", "Our DFT code, r²SCAN single point with band energies (18 atoms, 5×5×5 k-mesh, bands at 4 k-points): 26 s on 4 vCPUs (Intel Xeon).", "Our DFT code, r²SCAN DFPT Γ-point phonons, permittivity and Born charges with their ground state (18 atoms, 32 k-points, further k-points of its own for the field's response): 33 s on 16 vCPUs (AMD EPYC).", "pydefect, finite-size charge corrections, 20 runs: 2 to 3 s each on 4 vCPUs, summing to 50 s.", "Its runs, timed or not, include those on the perfect crystal, and any on an element, but not those behind its hull of competing phases."]}}